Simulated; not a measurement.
{"molecule": "Hf(SH)3", "what": "How tris(sulfanyl)hafnium ionises, takes up an electron and breaks into ions, in the gas", "formula": "H3HfS3", "ligands": {"SH": "sulfanyl"}, "about": "Each species is calculated as one molecule in vacuum, in its lowest form found. Molecules are chosen to fill series, and some have never been made.", "series": ["The ions of M(SH)3, in the gas", "The ions of HfX3, in the gas", "The ions of Hf(SH)ₙ, in the gas", "Ions by the loss of SH from M(SH)3, in the gas", "Ions by the loss of X from HfX3, in the gas", "Ions by the loss of SH from Hf(SH)ₙ, in the gas"], "method": {"program": "PySCF 2.15.1, with density fitting. Our own code converges most of its orbitals, by direct minimisation, moves the atoms, and does some of its sums in a faster order.", "structures": "Relaxed in ωB97X-D3(BJ) and def2-TZVP (def2-SVP on C and H past 12 atoms), with core potentials beyond Kr, and with diffuse s and p functions for an anion. Differences of its forces gave the harmonic vibrations. Hirshfeld's charges and spins rest on spherical, spin-restricted Hartree–Fock atoms in their ground configurations, with fractional fillings.", "search": "A neutral's shapes, conformers and spins were searched with the learned potential OrbMol-v2, and then with DFT. Each ion was relaxed in its likely spins, first in def2-SVP, from the neutral's structure, from forms that the potential proposed and, with up to 8 atoms, from stretched and bent ones. It's the lowest form that any start reached, even if its bonds changed. Other isomers weren't searched for, and may lie lower.", "energies": "Differences of single points on those structures, with all electrons and scalar relativity (X2C), in x2c-TZVPPall with diffuse s, p and d functions (on H, x2c-TZVPall with a diffuse s). Each electronic state is the lowest found in ωB97X-D3(BJ), and the other methods start from it. Open shells are unrestricted, and so is a singlet where that was found to lower it. The main method is ωB97M-V, whose VV10 term is added after convergence, and B2GP-PLYP is a double hybrid. Each species has the spin that is lowest in ωB97M-V, unless all three other functionals put another lower. PBE0, and r²SCAN more so, tend to spread a hole or an extra electron too widely, which makes such ions too stable. An anion counts only if it holds its electron, in ωB97M-V and at its own structure, since the energy of one that doesn't depends on the basis.", "CCSD(T)": "On BHandHLYP's determinant of the same state, in x2c-QZVPPall with diffuse s to f functions (on H, x2c-TZVPPall with diffuse s and p). The empty orbitals are cut to the natural ones with fillings over about 10⁻⁴, and MP2 adds the rest. The valence is correlated, with the outer core of groups 1 to 12 and the filled d shell of groups 13 and 14. It isn't extrapolated to a complete basis.", "shared_terms": "Every method's value includes the same spin–orbit shift, from two-component X2C with Boettger's screening, in a split-valence basis, with 30% exact and 70% non-collinear Slater exchange, whose spin part is scaled where a transition metal's spin would otherwise change. In tests that scaling itself lowered a state by up to 0.14 eV (2% of an ionisation energy), and which states had it isn't recorded. The shift can also miss much of a degenerate level's lowering, which matters most in small radicals of heavy metals. Adiabatic values and thresholds are for 0 K, with the same unscaled zero-point energies. Vertical ones have none. An affinity is positive where the anion lies below the neutral.", "neutrals_whose_search_was_refined_in_PBE0-D3(BJ)_in_dft": ["Hf(SH)3", "SH"]}, "checks_against_measurements": ["On 24 measured vertical ionisation energies of transition metals' compounds (d⁰ and d¹⁰ halides and oxides, metallocenes and two carbonyls), ωB97M-V is off by a mean of 0.22 eV (2.3%), which passes the limit of 5% that was set beforehand, as do its trends. It had no case like this one, so this counts as unchecked.", "On 23 measured adiabatic ionisation energies of transition metals' compounds (small oxides, carbonyls, Cp compounds and three monofluorides), ωB97M-V is off by a mean of 0.22 eV (2.9%), which passes the limit of 5% that was set beforehand, as do its trends. It had no case like this one, so this counts as unchecked.", "On 36 measured adiabatic electron affinities of transition metals' compounds (mostly oxides and carbonyls, with only two halides), ωB97M-V is off by a mean of 0.20 eV (9.8%), which passes the limit of 12% that was set beforehand, as do its trends. It had no case like this one, so this counts as unchecked.", "On 14 measured vertical detachment energies (two thirds of them of metal halides' closed-shell anions), ωB97M-V is off by a mean of 0.13 eV (2.7%), but that is too few to judge. It gave no value for 1 more. Its mean signed error is -2.0%, and its largest is 0.22 eV. Its differences between related molecules are 17% off, and 5 of the 5 that are clearly not zero have the right sign. The other methods' mean errors are PBE0-D3(BJ) 11.1% on 14, r²SCAN-D4 15.0% on 14, B2GP-PLYP-D3(BJ) 5.4% on 14, CCSD(T) 1.2% on 14.", "On 16 measured thresholds of dissociative ionisation (of halomethanes, three hydrides and three carbonyls), ωB97M-V is off by a mean of 0.25 eV (2.1%), which passes the limit of 3% that was set beforehand, as do its trends. It had no case like this one, so this counts as unchecked.", "Vertical affinities and the other thresholds have no check of their own."], "check_of_the_search": "120 of these molecules, of up to 25 atoms, were drawn at random and calculated again from other starts, with twice the search. Of 63 main-group ones, 59 kept their ionisation energies and adiabatic affinity within 0.05 eV (about 0.5% of an ionisation energy), and in 1 a value changed by over 0.2 eV or only one search found the ion. Of 57 with a transition metal, 54 kept their ionisation energies and adiabatic affinity within 0.05 eV (about 0.5% of an ionisation energy), and in none a value changed by over 0.2 eV or only one search found the ion.", "check_in_a_second_code": "Psi4 1.11 repeated ωB97M-V's single points for 56 small molecules drawn at random, from its own first guess and with no search for the electronic state. Of 99 adiabatic ionisation energies and affinities, 88 agree within 0.02 eV (about 0.2% of an ionisation energy, or 1% of an affinity), and 9 differ by over 0.1 eV. In 8 of those Psi4's total energies are the higher, as they would be if it stopped in a higher state. The median difference is 0.3 meV. ", "ionisation": {"vertical_ionisation_energy": {"eV": {"ωB97M-V": 7.33, "PBE0-D3(BJ)": 7.33, "r²SCAN-D4": 7.38, "B2GP-PLYP-D3(BJ)": 7.27, "CCSD(T)": 7.31}, "agreement": "They agree on its sign, and span 0.11 eV (2% of ωB97M-V's).", "of_which_eV": {"spin–orbit": 0.01}}, "adiabatic_ionisation_energy": {"eV": {"ωB97M-V": 6.98, "PBE0-D3(BJ)": 6.93, "r²SCAN-D4": 6.95, "B2GP-PLYP-D3(BJ)": 6.89, "CCSD(T)": 6.98}, "agreement": "They agree on its sign, and span 0.09 eV (1% of ωB97M-V's).", "of_which_eV": {"zero-point": 0.04, "spin–orbit": -0.01}}, "the_ion's_relaxation_from_the_neutral's_structure_in_ωB97M-V_eV": -0.36, "the_orbital_that_is_emptied_in_ωB97M-V": {"percent_on": {"Hf 5d": 66, "Hf 6s": 25, "beyond the free atoms' filled and partly filled shells": 7}, "rms_radius_Å": 1.6, "without_that_electron_it_is_a": "singlet"}}, "attachment": {"vertical_electron_affinity": {"eV": {"ωB97M-V": 1.12, "PBE0-D3(BJ)": 1.04, "r²SCAN-D4": 0.98, "B2GP-PLYP-D3(BJ)": 1.17, "CCSD(T)": 1.28}, "agreement": "They agree on its sign, and span 0.30 eV (27% of ωB97M-V's).", "of_which_eV": {"spin–orbit": 0.01}}, "adiabatic_electron_affinity": {"the_ion_is": "rearranged", "eV": {"ωB97M-V": 3.53, "PBE0-D3(BJ)": 3.43, "r²SCAN-D4": 3.47, "B2GP-PLYP-D3(BJ)": 3.61, "CCSD(T)": 3.63}, "agreement": "They agree on its sign, and span 0.20 eV (6% of ωB97M-V's).", "of_which_eV": {"zero-point": 0.02, "spin–orbit": 0.01}}, "anion's_vertical_detachment_energy": {"the_ion_is": "rearranged", "eV": {"ωB97M-V": 4.48, "PBE0-D3(BJ)": 4.42, "r²SCAN-D4": 4.42, "B2GP-PLYP-D3(BJ)": 4.52, "CCSD(T)": 4.6}, "agreement": "They agree on its sign, and span 0.18 eV (4% of ωB97M-V's).", "of_which_eV": {"spin–orbit": -0.04}}, "the_ion's_relaxation_from_the_neutral's_structure_in_ωB97M-V_eV": -2.41, "the_extra_electron's_orbital_in_the_relaxed_anion_in_ωB97M-V": {"percent_on": {"S 3p": 81, "Hf 5d": 16}, "rms_radius_Å": 1.5, "without_that_electron_it_is_a": "doublet"}, "notes": ["Hf(SH)3⁻ has 1 stretched or broken S–H bond (3.37 Å) and 1 new Hf–H contact at a bonding distance (1.89 Å).", "A spectrum is unlikely to show the adiabatic value, since that form is so unlike the neutral, and a barrier may lie between them.", "In the search's def2-SVP, the lowest form with the neutral's bonds is a triplet 2.6 eV higher, which may not be a minimum."]}, "breaking": {"a_threshold_is": "The least energy that an electron has to bring, for two parts at rest in their lowest forms. An ion can appear later than that, since no barrier or rate of breaking is calculated, and attachment happens only at the molecule's resonances, which aren't calculated either. A negative threshold means that the step gives out energy. To break a bond into neutrals or an ion pair, an electron usually has to excite the molecule first, which can take several eV more than the energy given. Only the breaks that are listed were calculated, and another, such as one within a ligand or the loss of H2 or HX, may need less.", "breaks": [{"parts": [{"species": "Hf(SH)2", "name": "bis(sulfanyl)hafnium", "spins": {"Hf(SH)2": "singlet", "Hf(SH)2⁺": "doublet", "Hf(SH)2⁻": "doublet"}, "in_ωB97M-V_eV": {"adiabatic ionisation energy": 7.22, "adiabatic electron affinity": 1.13}}, {"species": "SH", "name": "sulfanyl radical", "spins": {"SH": "doublet", "SH⁺": "triplet", "SH⁻": "singlet"}, "in_ωB97M-V_eV": {"adiabatic ionisation energy": 10.39, "adiabatic electron affinity": 2.27}}], "thresholds": [{"bond dissociation energy at 0 K": "Hf(SH)3 → Hf(SH)2 + SH", "eV": {"ωB97M-V": 3.8, "PBE0-D3(BJ)": 3.99, "r²SCAN-D4": 4.13, "B2GP-PLYP-D3(BJ)": 3.9, "CCSD(T)": 3.78}, "agreement": "They agree on its sign, and span 0.35 eV (9% of ωB97M-V's).", "of_which_eV": {"zero-point": -0.07, "spin–orbit": -0.06}}, {"dissociative ionisation": "e⁻ + Hf(SH)3 → Hf(SH)2⁺ + SH + 2 e⁻", "eV": {"ωB97M-V": 11.02, "PBE0-D3(BJ)": 10.94, "r²SCAN-D4": 11.0, "B2GP-PLYP-D3(BJ)": 10.94, "CCSD(T)": 11.05}, "agreement": "They agree on its sign, and span 0.11 eV (1% of ωB97M-V's).", "of_which_eV": {"zero-point": -0.05, "spin–orbit": -0.03}, "dissociation_energy_of_Hf(SH)3⁺_into_these_in_ωB97M-V_eV": 4.04}, {"dissociative ionisation": "e⁻ + Hf(SH)3 → Hf(SH)2 + SH⁺ + 2 e⁻", "eV": {"ωB97M-V": 14.18, "PBE0-D3(BJ)": 14.35, "r²SCAN-D4": 14.5, "B2GP-PLYP-D3(BJ)": 14.19, "CCSD(T)": 14.12}, "agreement": "They agree on its sign, and span 0.38 eV (3% of ωB97M-V's).", "of_which_eV": {"zero-point": -0.08, "spin–orbit": -0.03}, "dissociation_energy_of_Hf(SH)3⁺_into_these_in_ωB97M-V_eV": 7.2}, {"dissociative attachment": "e⁻ + Hf(SH)3 → Hf(SH)2⁻ + SH", "eV": {"ωB97M-V": 2.66, "PBE0-D3(BJ)": 2.79, "r²SCAN-D4": 2.91, "B2GP-PLYP-D3(BJ)": 2.71, "CCSD(T)": 2.62}, "agreement": "They agree on its sign, and span 0.29 eV (11% of ωB97M-V's).", "of_which_eV": {"zero-point": -0.09, "spin–orbit": -0.07}, "dissociation_energy_of_Hf(SH)3⁻_into_these_in_ωB97M-V_eV": 6.2}, {"dissociative attachment": "e⁻ + Hf(SH)3 → Hf(SH)2 + SH⁻", "eV": {"ωB97M-V": 1.53, "PBE0-D3(BJ)": 1.8, "r²SCAN-D4": 1.92, "B2GP-PLYP-D3(BJ)": 1.72, "CCSD(T)": 1.53}, "agreement": "They agree on its sign, and span 0.39 eV (25% of ωB97M-V's).", "of_which_eV": {"zero-point": -0.07, "spin–orbit": -0.03}, "dissociation_energy_of_Hf(SH)3⁻_into_these_in_ωB97M-V_eV": 5.07}, {"ion pair": "e⁻ + Hf(SH)3 → Hf(SH)2⁺ + SH⁻ + e⁻", "eV": {"ωB97M-V": 8.76, "PBE0-D3(BJ)": 8.75, "r²SCAN-D4": 8.79, "B2GP-PLYP-D3(BJ)": 8.76, "CCSD(T)": 8.8}, "agreement": "They agree on its sign, and span 0.05 eV (1% of ωB97M-V's).", "of_which_eV": {"zero-point": -0.05, "spin–orbit": 0.0}}]}], "notes": ["In ωB97M-V the lowest dissociative ionisation here is e⁻ + Hf(SH)3 → Hf(SH)2⁺ + SH + 2 e⁻, at 11.02 eV. It's the lowest in the other methods too.", "In ωB97M-V the lowest dissociative attachment here is e⁻ + Hf(SH)3 → Hf(SH)2 + SH⁻, at 1.53 eV. It's the lowest in the other methods too."]}, "structures": [{"species": "Hf(SH)3", "spin": "doublet", "⟨S²⟩_in_ωB97M-V": 0.75, "in_ωB97X-D3(BJ)": {"parts": [{"part": "Hf", "count": 1, "Hirshfeld_charge_e": 0.47, "Hirshfeld_spin": 0.92}, {"part": "SH", "count": 2, "distances_Å": {"Hf–S": 2.423}, "Hirshfeld_charge_e": -0.16, "Hirshfeld_spin": 0.02}, {"part": "SH", "count": 1, "distances_Å": {"Hf–S": 2.408}, "Hirshfeld_charge_e": -0.16, "Hirshfeld_spin": 0.05}], "angles_degrees": {"S–Hf–S": [118, 120, 121]}, "zero_point_energy_eV": 0.688, "harmonic_wavenumbers_cm⁻¹": "47 71 78 113 157 180 260 349 366 434 486 518 2614 2700 2720", "atoms_Å": "Hf 0.000 0.000 0.000; S 1.378 1.962 0.347; H 2.385 1.184 0.782; S 0.916 -2.190 0.405; H 1.162 -2.149 -0.929; S -2.364 0.321 -0.410; H -2.129 1.640 -0.550"}}, {"species": "Hf(SH)3⁺", "spin": "singlet", "spins_relaxed": ["singlet", "triplet"], "starts_relaxed": {"by the learned potential": 56, "by DFT": 10}, "in_ωB97X-D3(BJ)": {"parts": [{"part": "Hf", "count": 1, "Hirshfeld_charge_e": 0.9}, {"part": "SH", "count": 3, "distances_Å": {"Hf–S": 2.352}, "Hirshfeld_charge_e": 0.03}], "angles_degrees": {"S–Hf–S": [113]}, "zero_point_energy_eV": 0.723, "harmonic_wavenumbers_cm⁻¹": "63 99 100 151 246 248 367 410 411 440 529 531 2687 2689 2689", "atoms_Å": "Hf 0.000 0.000 0.000; S 0.868 1.797 1.244; H 2.006 1.132 1.530; S 1.001 -2.055 0.553; H -0.110 -2.754 0.236; S -2.350 -0.087 0.052; H -2.453 1.223 0.359"}}, {"species": "Hf(SH)3⁻", "spin": "singlet", "spins_relaxed": ["singlet", "triplet"], "starts_relaxed": {"by the learned potential": 56, "by DFT": 10}, "in_ωB97X-D3(BJ)": {"parts": [{"part": "Hf", "count": 1, "Hirshfeld_charge_e": 0.36}, {"part": "SH", "count": 2, "distances_Å": {"Hf–S": 2.491}, "Hirshfeld_charge_e": -0.28}, {"part": "SH", "count": 1, "distances_Å": {"Hf–S": 2.247}, "Hirshfeld_charge_e": -0.8}], "angles_degrees": {"S–Hf–S": [112]}, "zero_point_energy_eV": 0.672, "harmonic_wavenumbers_cm⁻¹": "84 94 109 158 210 313 320 429 471 498 522 569 1616 2709 2744", "atoms_Å": "Hf 0.000 0.000 0.000; S 1.365 2.026 0.486; H 2.077 1.304 1.364; S 0.539 -1.715 1.349; H 0.386 -0.474 -1.785; S -2.433 0.490 0.054; H -2.234 1.526 -0.779"}}], "run_times": ["ωB97X-D3(BJ) relaxations of a neutral species, with its vibrations, and its single points in four functionals and with spin–orbit coupling, and its ions at that structure, its Hartree–Fock orbitals and its dipole in small fields, in PySCF (7 atoms): 560 s on 8 vCPUs (AMD EPYC).", "CCSD(T) in a quadruple-zeta basis, in PySCF, 6 runs (7 atoms): 171 to 760 s each on 16 vCPUs (AMD EPYC, Intel Xeon).", "search over the ions' shapes, conformers and spins, with the learned potential OrbMol-v2, 2 runs (5 to 7 atoms): 39 to 49 s each on 4 vCPUs (AMD EPYC).", "ωB97X-D3(BJ) relaxations of a cation, with its vibrations, and its single points in four functionals and with spin–orbit coupling, in PySCF (7 atoms): 432 s on 8 vCPUs (AMD EPYC).", "ωB97X-D3(BJ) relaxations of an anion, with its vibrations, and its single points in four functionals and with spin–orbit coupling, in PySCF (7 atoms): 622 s on 8 vCPUs (AMD EPYC).", "search over shapes, conformers and spins, with the learned potential OrbMol-v2 (5 atoms): 28 s on 4 vCPUs (AMD EPYC).", "ωB97X-D3(BJ) relaxations of a neutral species, with its vibrations, and its single points in four functionals and with spin–orbit coupling, and its ions at that structure, its Hartree–Fock orbitals and its dipole in small fields, in PySCF, 2 runs (2 to 5 atoms): 40 to 964 s each on 4 vCPUs (AMD EPYC).", "CCSD(T) in a quadruple-zeta basis, in PySCF, 3 runs (5 atoms): 146 to 637 s each on 8 vCPUs (AMD EPYC, Intel Xeon).", "ωB97X-D3(BJ) relaxations of a cation, with its vibrations, and its single points in four functionals and with spin–orbit coupling, in PySCF, 2 runs (2 to 5 atoms): 25 to 434 s each on 4 vCPUs (AMD EPYC).", "ωB97X-D3(BJ) relaxations of an anion, with its vibrations, and its single points in four functionals and with spin–orbit coupling, in PySCF, 2 runs (2 to 5 atoms): 28 to 693 s each on 4 vCPUs (AMD EPYC).", "CCSD(T) in a quadruple-zeta basis, in PySCF, 3 runs (2 atoms): 8 to 18 s each on 4 vCPUs (AMD EPYC)."]}